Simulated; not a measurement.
{"formula": "Y2Rh2Si3", "space_group": "Cmcm", "property": "electric field gradients and quadrupole couplings", "method": {"name": "r²SCAN", "program": "dft", "known_error": "In our tests on 74 crystals, 83 quadrupole couplings of various elements lay typically 10% from the measured ones, and within 25% four times in five, though small ones can be far off."}, "notes": ["The gradients are for atoms at rest. Vzz is the tensor's principal value of largest size. A site's number counts its element's sites in the structure's order."], "caution": "Some of these results are doubtful; see the notes after them.", "structure": {"cell": {"a": 4.072, "b": 17.447, "c": 6.906}, "sites": [["Y", "4c", 0, 0.0566, 0.25], ["Y", "4c", 0, 0.8426, 0.25], ["Rh", "8f", 0, 0.3087, 0.5492], ["Si", "4c", 0, 0.2242, 0.25], ["Si", "8f", 0, 0.4386, 0.072]], "relaxed_in": "r²SCAN", "starting_structure": "a calculated one from the Alexandria database"}, "values": {"sites": {"Y1": {"Vzz_1e21_V_per_m2": -2.05, "asymmetry": 0.44}, "Y2": {"Vzz_1e21_V_per_m2": -2.11, "asymmetry": 0.05}, "Rh": {"Vzz_1e21_V_per_m2": -7.04, "asymmetry": 0.35, "Vzz_axis": "at 61° to its shortest bond (to Si)"}, "Si1": {"Vzz_1e21_V_per_m2": 1.13, "asymmetry": 0.31}, "Si2": {"Vzz_1e21_V_per_m2": 1.66, "asymmetry": 0.06}}}, "ground_state": {"method": "r²SCAN", "program": "dft", "energy_above_hull_meV_per_atom": 96, "magnetic_order": "none"}, "notes_on_the_results": {"notes": ["By Löwdin's projections, Rh's d orbitals hold 8.39 electrons, and dxy + dx²−y² − (dxz + dyz)/2 − dz² is +0.01, with z along the axis of Vzz. These counts move charge from anions to cations, so they compare only between sites with like neighbours, and to about 0.03 electron. A positive imbalance makes Vzz more positive, but uneven p orbitals, which aren't counted, often outweigh it.", "At Y1, Y2, Si1 and Si2, a coarser mesh of k-points may change the gradient by up to a quarter, or by 0.04 × 10²¹ V/m² where it is small."]}, "run_times": {"this_property": ["r²SCAN single point with electric field gradients, 2 runs (14 atoms): 13 s (360 k-points) and 15 s (864 k-points) on 16 vCPUs (Intel Xeon).", "r²SCAN single point (14 atoms, 360 k-points): 18 s on 16 vCPUs (Intel Xeon).", "Together these used 12 vCPU-minutes."]}}